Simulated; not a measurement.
{"formula": "Ca2GaGeN", "space_group": "P2_1/m", "property": "Seebeck coefficient against doping and temperature", "of": {"carriers": "electrons"}, "method": {"name": "Boltzmann equation at a constant relaxation time, on r²SCAN's bands with spin–orbit coupling", "program": "The DFT code and BoltzTraP2 26.3.1", "known_error": "In our tests on six undoped semimetals at 300 K, it had the wrong sign in four, and missed the measured coefficients by 9 to 177 μV/K. In later tests with the DFT code on ScAs and WSi₂, whose bands overlap by over 1 eV, it had the right signs, and missed their small coefficients by up to 7 μV/K. In our tests on 18 doped crystals with gaps under 1 eV in r²SCAN, it missed 76 measured coefficients by 24 μV/K in the median, and nine in ten by under 100."}, "notes": ["BoltzTraP2 interpolated the bands from 663 k-points that symmetry leaves distinct, and misses further points near the edges by about 3 meV.", "The undoped values hang on the gap, and the coefficient above all on the assumption that electrons and holes have the same relaxation time.", "Each mass is that of one parabolic band with as many electrons and the same conductivity or Seebeck coefficient. Those are of the electrons alone, and count the undoped crystal's own among them.", "The values without an axis are for grains of all orientations side by side. In so low a symmetry the axes are the conductivity's principal ones, which are found anew at each doping and temperature.", "While one sign of carrier conducts, the coefficient depends on how the relaxation time changes with energy, and not on its length. The second set of values has scattering in proportion to the density of states, which in doped crystals missed measurements by more, nearly always falling short, and sometimes had the wrong sign.", "The highest power factor is sought among the dopings of 10¹⁷ to 10²¹ per cm³ that give the coefficient the carriers' own sign, and leave the Fermi level within 0.5 eV of the gap.", "Doping only moves the Fermi level in the static crystal's bands, which is crude at 10²¹ per cm³. Phonon drag and polarons are left out, and whether the crystal can be so doped or so heated isn't calculated."], "caution": "Some of these results are doubtful; see the notes after them.", "values": {"net_doping_per_cm3": [1e+18, 1e+19, 1e+20, 1e+21], "seebeck_coefficient_microvolt_per_K": {"300 K": [73, -237, -178, -44], "600 K": [86, 46, -182, -86], "900 K": [87, 75, -58, -115]}, "seebeck_coefficient_with_scattering_by_density_of_states_microvolt_per_K": {"300 K": [235, 101, -141, -15], "600 K": [155, 159, 33, -39], "900 K": [130, 132, 121, -49]}, "seebeck_coefficient_by_axis_microvolt_per_K": {"best conducting": {"300 K": [161, -166, -180, -50], "600 K": [143, 116, -148, -99], "900 K": [135, 127, 7, -131]}, "second": {"300 K": [-265, -337, -173, -35], "600 K": [-175, -213, -226, -64], "900 K": [-146, -161, -212, -88]}, "third": {"300 K": [-22, -282, -187, -49], "600 K": [-25, -65, -220, -83], "900 K": [-52, -61, -154, -106]}}, "conductivity_over_relaxation_time_1e18_per_ohm_m_s": {"300 K": [0.4, 0.52, 4.1, 34], "600 K": [3.0, 2.8, 4.3, 31], "900 K": [7.4, 7.2, 6.8, 29]}, "conductivity_over_relaxation_time_by_axis_1e18_per_ohm_m_s": {"best conducting": {"300 K": [0.9, 0.87, 6.1, 54], "600 K": [7.2, 6.4, 7.2, 52], "900 K": [18, 17, 14, 50]}, "second": {"300 K": [0.21, 0.55, 4.8, 35], "600 K": [1.3, 1.4, 4.5, 31], "900 K": [2.8, 2.9, 4.8, 26]}, "third": {"300 K": [0.091, 0.15, 1.2, 12], "600 K": [0.64, 0.64, 1.4, 11], "900 K": [1.4, 1.5, 1.8, 9.8]}}, "undoped_seebeck_coefficient_microvolt_per_K": {"300 K": 116, "600 K": 90, "900 K": 89}, "undoped_seebeck_coefficient_with_scattering_by_density_of_states_microvolt_per_K": {"300 K": 231, "600 K": 155, "900 K": 130}, "undoped_seebeck_coefficient_by_axis_microvolt_per_K": {"best conducting": {"300 K": 188, "600 K": 145, "900 K": 136}, "second": {"300 K": -218, "600 K": -170, "900 K": -145}, "third": {"300 K": 26, "600 K": -21, "900 K": -51}}, "undoped_conductivity_over_relaxation_time_1e18_per_ohm_m_s": {"300 K": 0.44, "600 K": 3.1, "900 K": 7.5}, "undoped_conductivity_over_relaxation_time_by_axis_1e18_per_ohm_m_s": {"best conducting": {"300 K": 1.0, "600 K": 7.3, "900 K": 18}, "second": {"300 K": 0.19, "600 K": 1.3, "900 K": 2.8}, "third": {"300 K": 0.095, "600 K": 0.64, "900 K": 1.4}}, "undoped_carriers_of_each_sign_per_cm3": {"300 K": 2.5e+18, "600 K": 2e+19, "900 K": 5.2e+19}, "fermi_level_above_the_conduction_band_bottom_eV": {"300 K": [-0.08, -0.05, 0.02, 0.19], "600 K": [-0.11, -0.1, -0.02, 0.18], "900 K": [-0.14, -0.13, -0.07, 0.15]}, "conductivity_mass_in_electron_masses": {"300 K": [0.68, 0.68, 0.69, 0.84], "600 K": [0.74, 0.74, 0.75, 0.9], "900 K": [0.83, 0.83, 0.84, 0.98]}, "seebeck_mass_in_electron_masses": {"300 K": [1.8, 1.8, 1.7, 1.5], "600 K": [1.6, 1.6, 1.6, 1.5], "900 K": [1.6, 1.6, 1.6, 1.5]}, "highest_power_factor_over_relaxation_time_1e10_W_per_m_K2_s": {"300 K": 13, "600 K": 28, "900 K": 39}, "doping_at_that_power_factor_per_cm3": {"300 K": 1e+20, "600 K": 4e+20, "900 K": 8e+20}, "seebeck_coefficient_at_that_power_factor_microvolt_per_K": {"300 K": -155, "600 K": -138, "900 K": -130}, "gap_of_these_bands_eV": 0.11}, "structure": {"cell": {"a": 6.644, "b": 3.91, "c": 8.175, "beta": 108.13}, "sites": [["Ca", "2e", 0.1799, 0.25, 0.3725], ["Ca", "2e", 0.1942, 0.25, 0.9673], ["Ga", "2e", 0.5327, 0.25, 0.7516], ["Ge", "2e", 0.6879, 0.25, 0.3017], ["N", "2e", 0.8307, 0.25, 0.8303]], "relaxed_in": "r²SCAN", "starting_structure": "a calculated one, made by putting other elements into a structure from the Materials Project or the Crystallography Open Database and relaxing it with the learned potential PET-OMat"}, "ground_state": {"method": "r²SCAN", "program": "dft", "energy_above_hull_meV_per_atom": 0, "magnetic_order": "none"}, "notes_on_the_results": {"notes": ["The undoped crystal's own electrons and holes change the coefficient by 10 μV/K or more up to 10¹⁹ per cm³ at 300 K, up to 10²⁰ at 600 K and up to 10²⁰ at 900 K, and the second set's often at heavier doping and lower temperature too. Those values, of which some even have their sign reversed, hang on the gap, and on giving electrons and holes the same relaxation time. r²SCAN usually makes a gap too narrow. HSE06 gives these bands a gap of 0.42 eV.", "The bands have a gap of 0.11 eV, against a gap of 0.11 eV without spin–orbit coupling. A narrow gap or an overlap can change much with the method, and these results with it.", "Within 0.3 eV of their bottom, the conduction bands have minima at a point near k = (0.38, 0.5, −0.37) (2 valleys, shared by 2 bands). Here k is in the reciprocal axes of the conventional cell. Valleys with a barrier of under 15 meV between them count as one.", "The remaining notes are on the crystal's structure and ground state.", "In r²SCAN, a gap as narrow as this crystal's is often half the real one, or less."]}, "run_times": {"this_property": ["r²SCAN+SOC single point with band energies, 4 runs (10 atoms, 96 k-points): from 20 s (bands at 59 k-points) to 61 s (bands at 255 k-points) on 16 vCPUs (AMD EPYC), summing to 3.0 min.", "BoltzTraP2, band interpolation and Boltzmann transport (10 atoms, 5 bands, 663 irreducible k-points): 22 s on 4 vCPUs (AMD EPYC).", "BoltzTraP2, band interpolation and search for valleys (10 atoms, 5 bands, 663 irreducible k-points): 20 s on 4 vCPUs (AMD EPYC).", "Together these used 51 vCPU-minutes."]}}